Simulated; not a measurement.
{"formula": "LiCaAcSe3", "space_group": "P2_1/m", "property": "band gap", "method": {"name": "HSE06, without phonons or spin–orbit coupling, but for the values that name the coupling", "program": "dft", "known_error": "In our tests on 150 semiconductors to which it gave 1 to 4 eV, HSE06 missed the measured gap by 0.3 eV on average, and was up to about 1 eV too narrow in ionic ones."}, "notes": ["The change that spin–orbit coupling makes to the gap is from HSE06 made self-consistent with it.", "Coordinates of k are in the reciprocal axes of the conventional cell."], "structure": {"cell": {"a": 8.622, "b": 4.207, "c": 9.07, "beta": 103.13}, "sites": [["Li", "2e", 0.0913, 0.25, 0.0923], ["Ca", "2e", 0.6627, 0.25, 0.6617], ["Ac", "2e", 0.1854, 0.25, 0.7332], ["Se", "2e", 0.1005, 0.25, 0.369], ["Se", "2e", 0.5723, 0.25, 0.3307], ["Se", "2e", 0.7914, 0.25, 0.9953]], "relaxed_in": "r²SCAN+rVV10", "starting_structure": "a calculated one from the Alexandria database"}, "values": {"band_gap_eV": 2.26, "gap_type": "indirect", "valence_top_at": "zone-boundary point k = (0.5, 0, −0.5)", "conduction_bottom_at": "Γ", "least_direct_gap_eV": 2.35, "least_direct_gap_at": "Γ", "band_gap_with_spin_orbit_eV": 2.24, "gap_type_with_spin_orbit": "direct, or nearly so", "least_direct_gap_with_spin_orbit_eV": 2.24}, "ground_state": {"method": "r²SCAN+rVV10", "program": "dft", "energy_above_hull_meV_per_atom": 41, "band_gap_eV": 1.84, "band_gap_with_spin_orbit_eV": 1.84, "magnetic_order": "none"}, "run_times": {"this_property": ["HSE06 single point with band energies (12 atoms, 36 k-points, bands at 3 k-points): 26 s on 32 vCPUs (Intel Xeon).", "HSE06 single point with band energies (12 atoms, 12 k-points, bands at 1 k-point): 7 s on 16 vCPUs (AMD EPYC).", "HSE06+SOC single point with band energies (12 atoms, 12 k-points, bands at 1 k-point): 10 min on 32 vCPUs (Intel Xeon).", "Together these used 5.6 vCPU-hours."]}}